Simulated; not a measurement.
{"formula": "Mg2PtZn6", "space_group": "P-3m1", "property": "electric field gradients and quadrupole couplings", "method": {"name": "r²SCAN", "program": "dft", "known_error": "These runs use's own PAW data, which differ from the ground state's."}, "notes": ["The gradients are for atoms at rest. Vzz is the tensor's principal value of largest size. A coupling is the size of eQVzz/h, for the isotope's tabulated quadrupole moment Q (Stone, IAEA, INDC(NDS)-0833, 2021).", "Spin–orbit coupling is left out, which can move the gradients at and beside Pt. In our tests it moved some heavy elements' by next to nothing, and Bi's in Bi₂Se₃ by over half.", "We haven't compared a gradient at Pt with measurement, so the known error doesn't cover it."], "caution": "Some of these results are doubtful; see the notes after them.", "values": {"sites": {"Mg": {"Vzz_1e21_V_per_m2": 1.15, "asymmetry": 0.0, "isotope": "25Mg", "quadrupole_coupling_size_MHz": 5.51, "highest_NQR_line_MHz": 1.65}, "Pt": {"Vzz_1e21_V_per_m2": -13.3, "asymmetry": 0.0, "Vzz_axis": "along c"}, "Zn": {"Vzz_1e21_V_per_m2": -4.09, "asymmetry": 0.86, "isotope": "67Zn", "quadrupole_coupling_size_MHz": 12.1, "highest_NQR_line_MHz": 3.27}}}, "structure": {"cell": {"a": 5.108, "c": 6.419}, "sites": [["Mg", "2d", "1/3", "2/3", 0.0784], ["Pt", "1a", 0, 0, 0], ["Zn", "6i", 0.1703, 0.8297, 0.6692]], "relaxed_in": "r²SCAN", "starting_structure": "a calculated one from the Alexandria database"}, "ground_state": {"method": "r²SCAN", "program": "dft", "energy_above_hull_meV_per_atom": 77, "magnetic_order": "none"}, "notes_on_the_results": {"notes": ["By Löwdin's projections in the DFT code, Pt's d orbitals hold 9.42 electrons, and dxy + dx²−y² − (dxz + dyz)/2 − dz² is +0.03, with z along the axis of Vzz. These counts move charge from anions to cations, so they compare only between sites with like neighbours, and to about 0.03 electron. A positive imbalance makes Vzz more positive, but uneven p orbitals, which aren't counted, often outweigh it.", "The gradient at Pt is what is left of large parts that cancel.", "At Mg and Zn, a coarser mesh of k-points may change the gradient by up to a quarter, or by 0.04 × 10²¹ V/m² where it is small.", "Where the asymmetry is near 1, Vzz's sign and axis say little."]}, "run_times": {"this_property": ["r²SCAN single point with electric field gradients (9 atoms, 3,328 k-points): 29 s on 4 vCPUs (Intel Xeon).", "r²SCAN single point with electric field gradients on a coarser k-mesh as a check (9 atoms, 1,690 k-points): 24 s on 4 vCPUs (Intel Xeon).", "r²SCAN single point (9 atoms, 800 k-points): 40 s on 4 vCPUs (Intel Xeon).", "Together these used 6.2 vCPU-minutes."]}}